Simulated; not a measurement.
{"formula": "HfTaVO6", "space_group": "P4_2nm", "property": "band gap", "method": {"name": "HSE06, without phonons or spin–orbit coupling, but for the values that name the coupling", "program": "dft", "known_error": "In our tests on seven magnetic oxides of Ti or V, HSE06's gap was 0.9 to 2.2 eV wider than the measured one."}, "notes": ["Whether the gap is direct is judged in the zone of the magnetic cell, which is twice as large as the crystal's primitive cell and folds its bands.", "Excitations within a partly filled d shell can absorb light far below this gap.", "That is with the moments along c, and is only an estimate, since a magnet's band edges may be other states in the two methods.", "The remaining notes are on the crystal's structure and ground state.", "r²SCAN+U can choose the wrong magnetic order, or give one to a crystal that really has none."], "structure": {"cell": {"a": 4.733, "c": 9.319}, "sites": [["Hf", "2a", 0, 0, 0], ["Ta", "2a", 0, 0, 0.3367], ["V", "2a", 0, 0, 0.6696], ["O", "4c", 0.1913, 0.1913, 0.499], ["O", "4c", 0.1979, 0.1979, 0.1763], ["O", "4c", 0.2028, 0.2028, 0.8332]], "relaxed_in": "r²SCAN+U (U = 1 eV on V)", "starting_structure": "a calculated one from the Alexandria database"}, "values": {"band_gap_eV": 3.03, "gap_type": "direct", "least_direct_gap_eV": 3.03, "band_gap_with_spin_orbit_eV": 3.02, "sizes_of_the_largest_moments_within_atomic_spheres_μB": {"V": 1.56}}, "ground_state": {"method": "r²SCAN+U", "program": "dft", "energy_above_hull_meV_per_atom": 25, "band_gap_eV": 1.52, "band_gap_with_spin_orbit_eV": 1.5, "magnetic_order": "antiferromagnetic"}, "notes_on_the_results": {"notes": ["The gap with spin–orbit coupling is HSE06's, less the 0.01 eV that the coupling takes from the gap in r²SCAN+U on this structure."]}, "run_times": {"this_property": ["HSE06 single point with band energies (36 atoms, 45 k-points, bands at 7 k-points, spin-polarised): 4.3 min on 32 vCPUs (AMD EPYC)."]}}